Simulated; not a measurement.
{"formula": "PtSnSi", "space_group": "R-3m", "property": "relaxed structure and formation energy", "method": {"name": "r²SCAN", "program": "dft", "known_error": "On alloys and other crystals with few anions or none in our tests, it missed measured formation enthalpies by 0.05 eV per atom and volumes by 1.5% on average. Its competing phases and elements may have used any of our builds. Put on one zero, their energies agreed within 0.13 meV per atom in nine of ten, but about one magnetic run in fifty ended in another state."}, "notes": ["A learned potential took the relaxation's first steps, and DFT finished it. No distortion of lower symmetry was looked for, except any that an order of spins or orbitals brings, so the crystal may be unstable against one.", "The values with spin–orbit coupling rest on a further run, with no atom moved. All the others leave it out.", "The hull is built from a list of measured and predicted phases of these elements, in the same method. Most of those were relaxed by a learned potential and then loosely by DFT, which in a few left the potential's cell as it was.", "In our tests the cohesive energies of 22 transition metals missed by 0.4 eV per atom on average, and a compound carries its elements' errors in proportion.", "The states at the Fermi level are averaged over about 0.1 eV.", "The formation energy is relative to fcc Pt, grey Sn and diamond Si.", "Our list of phases has no other structure of this formula, so none was compared.", "r²SCAN puts grey tin, the reference for Sn, about 0.1 eV per atom too far below white tin, the metal (against the real difference in Mehl et al., arXiv:2010.07168). So a metal's formation energy can be about 0.1 eV too high for each Sn atom, as our fit to measured intermetallics also finds, with a wide scatter. That changes its energy above the hull only where elemental Sn is a competing phase."], "values": {"formation_energy_eV_per_atom": -0.427, "energy_above_hull_meV_per_atom": 32, "cohesive_energy_eV_per_atom": 4.96, "band_gap_eV": 0.0, "states_at_fermi_level_per_eV_per_atom": 0.35, "unenhanced_sommerfeld_coefficient_mJ_per_K2_per_mol_of_atoms": 0.82, "density_g_per_cm3": 9.55, "volume_Å3_per_atom": 19.82, "magnetic_order": "none", "formation_energy_with_spin_orbit_eV_per_atom": -0.42, "band_gap_with_spin_orbit_eV": 0.0, "states_at_fermi_level_with_spin_orbit_per_eV_per_atom": 0.35, "dimensions_of_bonding": 3, "is_polar": false, "nearest_neighbours_Å": {"Pt–Si": 2.42, "Pt–Sn": 2.8}, "neighbours": {"Pt": "4 Si (3 at 2.42 and 1 at 2.43 Å) and 3 Sn at 2.80 Å", "Sn": "3 Pt at 2.80 Å and 3 Sn at 3.25 Å", "Si": "4 Pt (3 at 2.42 and 1 at 2.43 Å) and 3 Si at 2.78 Å"}, "shortest_distances_of_other_pairs_Å": {"Sn–Si": 3.36, "Pt–Pt": 3.93}, "lowest_mixture_of_other_formulas": [{"formula": "PtSi", "space_group": "Pnma", "share_of_atoms": 0.667, "formation_energy_eV_per_atom": -0.69, "structure_is_from": "the Materials Project"}, {"formula": "Sn", "share_of_atoms": 0.333}], "energy_above_that_mixture_meV_per_atom": 32}, "structure": {"cell": {"a": 3.932, "c": 26.638}, "sites": [["Pt", "6c", 0, 0, 0.1055], ["Sn", "6c", 0, 0, 0.377], ["Si", "6c", 0, 0, 0.1969]], "relaxed_in": "r²SCAN", "before_relaxation": {"source": "a calculated one from the Alexandria database", "space_group": "R-3m", "cell": {"a": 4.054, "c": 25.845}, "sites": [["Pt", "6c", 0, 0, 0.1064], ["Sn", "6c", 0, 0, 0.3784], ["Si", "6c", 0, 0, 0.2009]]}}, "notes_on_the_results": {"notes": ["The relaxed crystal is itself among the listed phases, one from Alexandria.", "No lower state came from starting with parallel or opposed spins."]}, "run_times": {"relaxation_and_ground_state": ["The learned potential PET-MAD, first guess at the structure, which DFT may not use (6 atoms): 10 s on 4 vCPUs (Intel Xeon).", "r²SCAN single point, 11 runs: from 5 s (6 atoms, 100 k-points, spin-polarised) to 38 s (12 atoms, 196 k-points, spin-polarised, light settings) on 4 vCPUs, summing to 2.5 min.", "r²SCAN relaxation, 2 runs (6 atoms): 12 s (800 k-points, 6 steps) and 14 s (392 k-points, 7 steps) on 4 vCPUs.", "r²SCAN single point with band energies (6 atoms, 432 k-points, bands at 276 k-points): 12 s on 4 vCPUs (AMD EPYC 9R45).", "r²SCAN single point with density of states (6 atoms, 200 k-points, 1,600-point k-mesh for the density of states): 11 s on 4 vCPUs (Intel Xeon 6975P-C).", "r²SCAN+SOC single point with density of states (6 atoms, 200 k-points, 1,600-point k-mesh for the density of states): 38 s on 4 vCPUs (Intel Xeon 6975P-C).", "Together these used 16 vCPU-minutes."]}}